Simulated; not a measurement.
{"film": "Ru", "face": "Ru(0001)", "precursor": "Ru(EtCp)2", "co_reactants": ["CH3CH2OH"], "abbreviations": {"EtCpH": "1-ethylcyclopentadiene, C7H10", "EtCp": "ethylcyclopentadienyl, C7H9"}, "about": "A calculated cycle of thermal atomic layer deposition (ALD), in growth on one face of the film itself, so it says nothing of nucleation on another material. Its values are calculated, and use a measurement only where they say so. The precursor and the process may never have been tried, and volatility wasn't calculated. * marks an adsorbed species, (g) a gas and (s) a solid. Formulas show which atoms are joined, and no multiple bonds.", "caveat": "In rev-vdW-DF2's tests of this slab with Cl, CO and an adatom, a finer k-mesh than the energies' moved an energy of adsorption by up to 0.01 eV (0.5%), a wider cell (where the site was the same) by 0.01 eV (0.6%), and more held layers by 0.07 eV (3.3%), where the percentages are of those energies' mean size.", "series": ["Thermal ALD on Ru(0001) with CH3CH2OH, in which the metal's precursor changes", "Thermal ALD on Ru(0001) from Ru(EtCp)2, in which the co-reactant changes", "Thermal ALD from Ru(EtCp)2 and CH3CH2OH, in which the film or its face changes"], "conditions": "Ru(EtCp)2 at 10 Pa for 2 s, then CH3CH2OH at 100 Pa for 10 s, each followed by 5 s in vacuum.", "method": {"slab": "The slab was cut from the crystal at rev-vdW-DF2's lattice (a = 2.711, c = 4.276 Å), and is 6.4 Å thick, with its lowest 50% of atoms held.", "dft": "Plane-wave PAW DFT in our DFT code. Each adsorbed fragment and each step was calculated alone on a slab about 11 to 14 Å wide. Learned potentials proposed poses and paths, and rev-vdW-DF2 gave the structures and the adsorbates' harmonic vibrations. r²SCAN+rVV10, optB88-vdW and RPBE are single points on those. optB88-vdW is close kin to rev-vdW-DF2, so their agreement shows little. RPBE has no dispersion, and can leave a molecule unbound on those structures, which acts as a false barrier to its landing, so its kinetics means little for bulky precursors.", "network": "The steps were listed by rule: the loss of each ligand, the scissions of small fragments, chosen transfers of H and of ligands, and the ways to volatile products. A step outside that list may be faster. A metal complex or silane that any of our cycles doses is taken only in the pose in which it lands, even where a step makes it on the face. Some have a form that is lower by 0.2 to about 2 eV, so such a step can be far too slow. A larger ligand breaks down only by the one or two routes that a rough search with the learned potential PET-MAD found easiest, and takes H in one order. That choice matters: for one Ru precursor, adding other cycles' carbon fragments cut the growth 7 to 600 times, and the precursor's own deposition thousands of times.", "rates": "Harmonic transition-state theory, on the adsorbates' own modes less a saddle's lowest, with those under 50 cm⁻¹ raised to that, and ideal gases with their full entropy. There's no tunnelling, and equivalent paths count once. Diffusion and a molecule's landing in its adsorbed state are assumed to have no barrier. An atom joins or leaves a solid, with no barrier, as a bare adatom. On a flat face a lone one usually lies well above the solid, so the last ligand may leave more easily at a real step or island. A metal atom can also do so with one of the face's O, as at a kink, and in a further run with one halogen. Either can give etching, which may or may not be real. Where DFT's layers of a compound film's own elements, or of Al or Zn, gather into islands, atoms also pass straight between those and the solids, which can speed etching as well as growth, though a step's values are a lone adatom's. Other atoms first have to leave theirs.", "simulation": "Our own mean-field rate equations, with 15 sites a nm² and nothing fitted to measurements, ran from the clean face for up to 100 cycles. Residues can go on building up for thousands, so even a growth that isn't marked as still changing may later fall, or stop. By-products never return, one with a metal, Si or B but no C or H leaves no faster than its vapour pressure in that functional allows (where it isn't also a reactant, and the calculated solids and 100 Pa of O2 can make it up; RPBE's is often many powers of ten above the others', and can give false etching), and the face keeps its structure. In a cycle, residues stay on top and block the face, and a solid that their chemical potentials favour is only noted. The precursor was also run by itself, on the steps that all its cycles on this face share, and once more with its metal's carbides, nitrides, oxides and phosphides free to grow and one atomic layer of the film within reach. Any carbon of its own can also become graphite, with no barrier, in a third such run, and in no other. In those three its own O, and its N except on a nitride, are crowded as its other fragments are. No other solid has a surface of its own, so the model can miss the growth of an oxide that ends a real window. The cycles ended sooner only where they repeated exactly, or were very slow to integrate. Any others are marked as still changing if their deposit varied by over 5% plus 0.005 atoms a nm² in the last 30, unless they swing. A swing's mean can depend on the time steps. Bare foreign adatoms that are under 1e-20 a site name no solid, unless the face also holds islands of them, or bare carbon chains.", "crowding": "A fragment's binding weakens as in DFT's layers of it, or of one with the same two or more atoms other than H, and steeply beyond the densest, which a small cell can make too sharp for a large ligand. Any other, and NH3, is raised by the layer's spreading pressure times its van der Waals footprint, and if it's volatile by at most its binding. Any attraction in DFT's layers is left out, unless single atoms gather into islands. A gas with a calculated vapour pressure counts as volatile above 1e-4 Pa, a sharp switch that can itself start or stop the growth. Only this cycle's own layers lend their curves, so another cycle on this face may crowd the same fragment differently. A molecule that may lie on top of the layer takes almost no room, so one that evaporates slowly can pile up past a layer. A metal complex's saddle is raised as its reactants are, and any other by the mean of its two sides. There are no hydrogen bonds between unlike species, so NH3 and H2O are hindered too much. In 5678 of our rev-vdW-DF2 calculations of a fragment or a saddle in a layer of another, made after this rule was chosen, the mean rise was 0.52 eV, and 0.80 eV by this rule, whose mean error was 0.50 eV (77% of the rises' mean size). 40% of those layers were of O, CO, Cl or F, and 75% on pure metals. A full layer can jam, since a step's products need their whole size in it, which can give a false lack of growth. Growth can be very sensitive to those sizes: making one residue 7% smaller cut one cycle's a hundredfold, and giving fragments that differ only in H their own sizes, in place of one, moved some onsets by over 200 K, in several functionals alike. The model also assumes that H crowds only H, that bare metal atoms crowd only each other, that a co-reactant's own O, N, halogen, Si, B, Al or Zn species crowd only each other (but for O beside a halide or oxide precursor), and that all the rest crowd each other. In DFT's layers those groups do crowd each other. The assumption stands in for a real layer's defects and for reactions on top of it, so the groups' amounts can add up to more than a real face holds. One further run has a single group. Where a layer was calculated in two cells, and its lone fragment binds more strongly in the wider one than in the narrower, that gain is left out, as is any smaller repulsion."}, "checks_against_measurements": ["This model missed our pass mark against published processes (70% of each outcome right, and temperatures within 50 K, better than guessing their median and 75% in order). So did an earlier version, whose cases guided its changes. It ran at its own doses, on flat faces, and is fitted to no case, but wasn't built blind to any. Growth counted, self-limited or not, at any temperature that the paper tried, unless one foreign solid stayed favoured. The figures are rev-vdW-DF2's. Its new cases are too few for a pass. Of 6 processes that grew the metal, it grew it in 3, but all of those are just old cases with one more dose. In 6 that grew an oxide or a nitride, it grew no metal, but nothing else either. For 7 precursors, its temperatures of decomposition were a mean 219 K from the published ones (42% of the absolute temperature; +162 K with its sign), or 120 K (23%; +40 K) if their carbon can become graphite, against 85 K for guessing their median. Many of the published ones are only upper bounds, and one is disputed. On the old cases, which are no test of the changes, it grew the metal in 19 of the 24 that did (RPBE in 4, and rev-vdW-DF2 in 2 if every adsorbate crowds every other), and wrongly in 3 of the 11 that didn't. It was off by 78 K (16%; +58 K) in 18 lowest reported temperatures of growth, against 47 K for guessing, and by 267 K (50%; +255 K) in 8 of decomposition, or 126 K (24%; +37 K) with graphite, against 86 K. Temperatures outside 50 to 650 °C count as those ends, and without graphite 9 of the 15 precursors didn't decompose below 650 °C. Most of the processes that grew the metal burn the ligands of Ru, Rh or Ir, and none confirms the model's growth from a chloride, or of a silicide or an aluminide.", "Against the tabulated enthalpies of 26 whole reactions of 12 precursors (halides, carbonyls and RuO₄), for each molecule of precursor, the mean absolute error was 1.57 eV (47% of the mean size) in rev-vdW-DF2, 1.59 (47%) in r²SCAN+rVV10, 1.94 (57%) in optB88-vdW and 1.76 (52%) in RPBE. Every one was too far uphill in every method, so the methods' spread doesn't show this error. VASP repeated three of them in all but RPBE, and was a further 0.05 to 0.36 eV uphill (2% to 13% of the error). In rev-vdW-DF2, 93 differences between them of over 0.3 eV (5.1 on average) were 15% off, and 95% had the right sign. So rev-vdW-DF2 missed our pass mark (0.5 eV and 15%). For 3 that burn two precursors' ligands, the mean absolute error was 5.53 eV (8.9% of the mean size) in rev-vdW-DF2, 4.46 (7.1%) in r²SCAN+rVV10, 5.67 (9.1%) in optB88-vdW and 4.88 (7.8%) in RPBE. So rev-vdW-DF2 missed our pass mark (the same).", "Against 15 barriers of small molecules on Ru, Rh, Ir and NiAl, derived from measurements (three are those of functionals that match molecular beams, one of them RPBE), the mean absolute error was 0.41 eV (46% of the mean size) in rev-vdW-DF2, 0.50 (55%) in r²SCAN+rVV10, 0.35 (39%) in optB88-vdW and 0.16 (18%) in RPBE. On average rev-vdW-DF2 put the 7 from the gas 0.56 eV (77%) too low, the 5 splittings on the surface 0.29 eV (31%) too low and the 3 recombinations 0.28 eV (22%) too high. In rev-vdW-DF2, 29 differences between them of over 0.2 eV (0.87 on average) were 58% off, and 86% had the right sign. So rev-vdW-DF2 missed our pass mark (0.2 eV and 25%, with differences under 50% off and 85% right in sign). RPBE met it. Trends between faces are barely tested. No measured case had a halogen, a precursor or a large ligand, or was on Mo or a silicide.", "Against 9 binding energies of H, O and small molecules on Ru, Rh and Ir, derived from measurements, the mean absolute error was 0.33 eV (29% of the mean size) in rev-vdW-DF2, 0.49 (43%) in r²SCAN+rVV10, 0.33 (29%) in optB88-vdW and 0.29 (25%) in RPBE. In rev-vdW-DF2, all of them were too strong. RPBE's error is mostly that of NH₃ and two alkanes, which it binds too weakly or not at all. In rev-vdW-DF2, 7 differences between them of over 0.2 eV (0.61 on average) were 25% off, and 100% had the right sign. So rev-vdW-DF2 missed our pass mark (0.2 eV and 25%, with differences under 50% off and 85% right in sign). Trends between faces are barely tested. No measured case had a halogen, a precursor or a large ligand, or was on Mo or a compound."], "this_network": {"fragments": 79, "steps": {"with a saddle": 104, "with no saddle on their lowest proposed path": 3, "with an estimated top": 1}, "layers": 11}, "how_steps_are_given": "Each functional's list is the reaction energy and the barrier (electronic, in eV), and log10 of the rate constant per second at 200, 300 and 400 °C. All are for the bare face, and count from reactants that lie apart, so crowding changes them. A rate is the constant times each reactant's coverage, and a landing's is for one site at its dose's pressure. The bonds and the prefactor are rev-vdW-DF2's, and the prefactor goes with the electronic barrier at 300 °C. The lists of fastest steps rank only scissions, chosen transfers and desorption, and not additions or most other reverse steps, which may be faster.", "cycle": {"simulation": "rev-vdW-DF2's at 400 °C", "outcome": "no growth of Ru, with solid C favoured", "route": "A closed route for one unit of film, which doesn't run at any useful rate. It's pieced together from the commonest steps in any of that simulation's cycles, with a preference for taking up a co-reactant and for ordinary by-products.", "net": {"reaction": "Ru(EtCp)2(g) + 5 CH3CH2OH(g) → Ru(s) + 5 CH3CHO(g) + 7 C2H4(g)", "electronic energy, and free energy at 200, 300 and 400 °C with each gas at 1 bar, in eV": {"rev-vdW-DF2": [6.77, 0.91, -0.14, -1.17], "r²SCAN+rVV10": [7.61, 1.74, 0.7, -0.34], "optB88-vdW": [6.3, 0.43, -0.61, -1.65], "RPBE": [4.85, -1.01, -2.05, -3.09]}, "agreement": "The functionals disagree on the sign at 300 °C, where they differ by up to 2.75 eV, or 314% of its mean size.", "by_other_methods": {"about": "Enthalpy at 298 K, partly from measurement. The gases and the solid's free atoms are in each method, in Gaussians, with rev-vdW-DF2's vibrations. The atoms condense by their elements' measured enthalpies of sublimation (CRC Handbook, 2000), and a compound forms from its elements in rev-vdW-DF2. It has no spin–orbit coupling, whose lowering of a heavy atom would put deposition further downhill. No rate or simulation uses it. Against the tabulated enthalpies of 12 reductions of gaseous halides and oxides by H₂, the mean absolute error was 0.46 eV (20% of the mean size) in ωB97M-V, 0.55 (23%) in ωB97M(2) and 0.35 (15%) in CCSD(T). So ωB97M-V missed our pass mark (0.5 eV and 15%). On the 26 reactions by which the slabs' methods were checked, the mean absolute error was 0.72 eV (21% of the mean size) in ωB97M-V, 0.85 (25%) in ωB97M(2) and 0.32 (9.4%) in CCSD(T). On the 3 that burn ligands, the mean absolute error was 1.68 eV (2.7% of the mean size) in ωB97M-V, 1.68 (2.7%) in ωB97M(2) and 0.32 (2.1%) in CCSD(T) (on the 1 that gave a value). No scored case had Rh or Ir.", "enthalpy_at_25_°C_eV": {"CCSD(T)": 6.39, "ωB97M-V": 6.16, "ωB97M(2)": 6.98}}}, "doses": [{"dose": "Ru(EtCp)2", "sum": "Ru(EtCp)2(g) + 17 CCHCHC* → Ru(s) + 2 CCHCHC(C)CHC* + 7 C2H4(g) + 18 CCHC*", "steps": [{"step": "Ru(EtCp)2(g) → Ru(EtCp)2*", "rev-vdW-DF2": [-1.45, 0.0, 3.7, 3.6, 3.6], "r²SCAN+rVV10": [-1.83, 0.0, 3.7, 3.6, 3.6], "optB88-vdW": [-1.45, 0.0, 3.7, 3.6, 3.6], "RPBE": [0.58, 0.58, -7.1, -5.9, -5.1]}, {"step": "Ru(EtCp)2* → Ru(cyclo[C(CHCH3)CHCHCHCH])(EtCp)* + H*", "rev-vdW-DF2": [-2.03, 0.39, 10.0, 10.5, 10.9], "r²SCAN+rVV10": [-2.22, 0.37, 10.3, 10.8, 11.1], "optB88-vdW": [-1.85, 0.52, 8.6, 9.4, 10.0], "RPBE": [-0.9, 0.7, 6.8, 7.9, 8.7], "bonds_at_the_saddle": "C–H 1.45 Å", "log10_prefactor": 14.0}, {"step": "Ru(cyclo[C(CHCH3)CHCHCHCH])(EtCp)* → Ru(EtCp)* + cyclo[C(CHCH3)CHCHCHCH]*", "rev-vdW-DF2": [-0.86, 0.1, 12.1, 12.3, 12.5], "r²SCAN+rVV10": [-0.89, 0.13, 11.8, 12.1, 12.3], "optB88-vdW": [-0.93, 0.07, 12.5, 12.7, 12.8], "RPBE": [-1.11, 0.18, 11.3, 11.6, 11.9], "bonds_at_the_saddle": "Ru–C 2.59 Å", "log10_prefactor": 13.2}, {"step": "Ru(EtCp)* → Ru(cyclo[C(CHCH3)CHCHCHCH])* + H*", "rev-vdW-DF2": [-0.16, 0.72, 6.3, 7.3, 8.1], "r²SCAN+rVV10": [-0.23, 0.71, 6.4, 7.4, 8.2], "optB88-vdW": [0.09, 0.83, 5.1, 6.3, 7.2], "RPBE": [0.87, 1.09, 2.3, 4.0, 5.3], "bonds_at_the_saddle": "C–H 1.62 Å", "log10_prefactor": 13.6}, {"step": "Ru(cyclo[C(CHCH3)CHCHCHCH])* → Ru* + cyclo[C(CHCH3)CHCHCHCH]*", "rev-vdW-DF2": [-0.47, 0.45, 7.8, 8.7, 9.4], "r²SCAN+rVV10": [-0.49, 0.44, 8.0, 8.9, 9.5], "optB88-vdW": [-0.51, 0.43, 8.1, 8.9, 9.6], "RPBE": [-0.56, 0.45, 7.9, 8.8, 9.4], "bonds_at_the_saddle": "Ru–C 2.54 Å", "log10_prefactor": 12.7}, {"step": "cyclo[C(CHCH3)CHCHCHCH]* → cyclo[C(CHCH2)CHCHCHCH]* + H*", "times": "2", "rev-vdW-DF2": [-0.41, 0.56, 8.0, 8.8, 9.4], "r²SCAN+rVV10": [-0.52, 0.54, 8.2, 9.0, 9.6], "optB88-vdW": [-0.26, 0.66, 6.9, 7.9, 8.7], "RPBE": [-0.18, 0.69, 6.5, 7.6, 8.4], "bonds_at_the_saddle": "C–H 1.38 Å", "log10_prefactor": 13.7}, {"step": "cyclo[C(CHCH2)CHCHCHCH]* → cyclo[C(CHCH)CHCHCHCH]* + H*", "times": "2", "rev-vdW-DF2": [-0.18, 0.42, 9.8, 10.3, 10.7], "r²SCAN+rVV10": [-0.22, 0.42, 9.8, 10.4, 10.8], "optB88-vdW": [-0.1, 0.49, 9.0, 9.7, 10.2], "RPBE": [-0.09, 0.5, 8.9, 9.6, 10.1], "bonds_at_the_saddle": "C–H 1.59 Å", "log10_prefactor": 14.0}, {"step": "cyclo[C(CHCH)CHCHCHCH]* → cyclo[C(CHC)CHCHCHCH]* + H*", "times": "2", "rev-vdW-DF2": [-0.24, 0.36, 10.5, 11.0, 11.4], "r²SCAN+rVV10": [-0.29, 0.35, 10.5, 11.0, 11.4], "optB88-vdW": [-0.18, 0.4, 10.0, 10.6, 11.0], "RPBE": [-0.21, 0.38, 10.2, 10.8, 11.2], "bonds_at_the_saddle": "C–H 1.61 Å", "log10_prefactor": 14.1}, {"step": "cyclo[C(CHC)CHCHCHCH]* → CHCHCHC(CH)CHC*", "times": "2", "rev-vdW-DF2": [0.29, 0.95, 3.1, 4.8, 6.0], "r²SCAN+rVV10": [0.22, 1.0, 2.5, 4.3, 5.5], "optB88-vdW": [0.44, 1.01, 2.5, 4.2, 5.5], "RPBE": [0.43, 1.0, 2.5, 4.3, 5.5], "bonds_at_the_saddle": "C–C 1.99 Å", "log10_prefactor": 13.1}, {"step": "CHCHCHC(CH)CHC* → CCHCHC(CH)CHC* + H*", "times": "2", "rev-vdW-DF2": [-0.34, 0.25, 11.5, 11.8, 12.1], "r²SCAN+rVV10": [-0.38, 0.25, 11.5, 11.8, 12.1], "optB88-vdW": [-0.31, 0.27, 11.2, 11.6, 11.9], "RPBE": [-0.33, 0.25, 11.4, 11.8, 12.0], "bonds_at_the_saddle": "C–H 1.60 Å", "log10_prefactor": 14.0}, {"step": "CCHCHC(CH)CHC* → CCHCHC(C)CHC* + H*", "times": "2", "rev-vdW-DF2": [-0.23, 0.34, 10.6, 11.2, 11.6], "r²SCAN+rVV10": [-0.27, 0.39, 10.1, 10.7, 11.2], "optB88-vdW": [-0.18, 0.29, 11.2, 11.6, 12.0], "RPBE": [-0.19, 0.18, 12.4, 12.6, 12.8], "bonds_at_the_saddle": "C–H 1.61 Å", "log10_prefactor": 14.2}, {"step": "CCHCHC* → CHCHC* + C*", "times": "17", "rev-vdW-DF2": [0.28, 1.3, -0.4, 1.9, 3.6], "r²SCAN+rVV10": [0.14, 1.3, -0.4, 2.0, 3.6], "optB88-vdW": [0.3, 1.33, -0.7, 1.7, 3.4], "RPBE": [0.34, 1.35, -1.0, 1.5, 3.2], "bonds_at_the_saddle": "C–C 2.00 Å", "log10_prefactor": 13.4}, {"step": "CHCHC* → CCHC* + H*", "times": "17", "rev-vdW-DF2": [0.09, 0.65, 7.6, 8.6, 9.3], "r²SCAN+rVV10": [0.06, 0.66, 7.5, 8.5, 9.2], "optB88-vdW": [0.17, 0.73, 6.7, 7.9, 8.7], "RPBE": [0.14, 0.7, 7.0, 8.1, 8.9], "bonds_at_the_saddle": "C–H 1.67 Å", "log10_prefactor": 14.3}, {"step": "C* + H* → CH*", "times": "8", "rev-vdW-DF2": [-0.05, 0.79, 4.9, 6.4, 7.5], "r²SCAN+rVV10": [0.04, 0.86, 4.2, 5.8, 7.0], "optB88-vdW": [-0.11, 0.79, 5.0, 6.4, 7.5], "RPBE": [-0.12, 0.78, 5.1, 6.6, 7.6], "bonds_at_the_saddle": "C–H 1.62 Å", "log10_prefactor": 13.4}, {"step": "CH* + C* → CHC*", "times": "8", "rev-vdW-DF2": [0.3, 1.35, -1.4, 1.1, 2.9], "r²SCAN+rVV10": [0.41, 1.48, -2.8, 0.0, 1.9], "optB88-vdW": [0.32, 1.36, -1.5, 1.1, 2.8], "RPBE": [0.26, 1.31, -0.9, 1.5, 3.2], "bonds_at_the_saddle": "C–C 2.12 Å", "log10_prefactor": 13.0}, {"step": "CHC* + H* → CH2C*", "times": "7", "rev-vdW-DF2": [0.1, 0.9, 3.8, 5.4, 6.6], "r²SCAN+rVV10": [0.18, 0.94, 3.3, 5.1, 6.3], "optB88-vdW": [-0.03, 0.91, 3.7, 5.4, 6.6], "RPBE": [-0.05, 0.89, 3.9, 5.6, 6.8], "bonds_at_the_saddle": "C–H 1.48 Å", "log10_prefactor": 13.4}, {"step": "CH2C* + H* → CH2CH*", "times": "7", "rev-vdW-DF2": [0.52, 0.62, 6.5, 7.7, 8.5], "r²SCAN+rVV10": [0.57, 0.66, 6.1, 7.3, 8.2], "optB88-vdW": [0.5, 0.62, 6.5, 7.7, 8.5], "RPBE": [0.49, 0.6, 6.7, 7.8, 8.6], "bonds_at_the_saddle": "C–H 1.52 Å", "log10_prefactor": 13.1}, {"step": "CH2CH* + H* → C2H4*", "times": "7", "rev-vdW-DF2": [0.31, 0.59, 6.7, 7.9, 8.7], "r²SCAN+rVV10": [0.35, 0.62, 6.4, 7.6, 8.4], "optB88-vdW": [0.27, 0.59, 6.7, 7.9, 8.7], "RPBE": [0.28, 0.58, 6.8, 8.0, 8.7], "bonds_at_the_saddle": "C–H 1.57 Å", "log10_prefactor": 13.1}, {"step": "C2H4* → C2H4(g)", "times": "7", "rev-vdW-DF2": [1.45, 1.45, 1.4, 4.1, 6.0], "r²SCAN+rVV10": [1.72, 1.72, -1.5, 1.7, 3.9], "optB88-vdW": [1.28, 1.28, 3.3, 5.6, 7.3], "RPBE": [0.53, 0.53, 11.2, 12.2, 12.9], "log10_prefactor": 16.9}, {"step": "CHC* + C* → CCHC*", "rev-vdW-DF2": [0.33, 1.23, 0.0, 2.3, 3.9], "r²SCAN+rVV10": [0.47, 1.34, -1.1, 1.4, 3.1], "optB88-vdW": [0.3, 1.25, -0.1, 2.2, 3.8], "RPBE": [0.27, 1.23, 0.1, 2.3, 3.9], "bonds_at_the_saddle": "C–C 1.90 Å", "log10_prefactor": 13.1}, {"step": "Ru* → Ru(s)", "reaction_energy_eV": {"rev-vdW-DF2": -1.34, "r²SCAN+rVV10": -1.37, "optB88-vdW": -1.26, "RPBE": -1.24}}]}, {"dose": "CH3CH2OH", "sum": "2 CCHCHC(C)CHC* + 5 CH3CH2OH(g) + 18 CCHC* → 5 CH3CHO(g) + 17 CCHCHC*", "steps": [{"step": "CCHCHC(C)CHC* → CCHCHCCHC* + C*", "times": "2", "rev-vdW-DF2": [-0.17, 0.99, 3.0, 4.8, 6.1], "r²SCAN+rVV10": [-0.28, 1.05, 2.4, 4.3, 5.7], "optB88-vdW": [-0.17, 0.9, 4.0, 5.6, 6.8], "RPBE": [-0.19, 0.83, 4.7, 6.3, 7.3], "bonds_at_the_saddle": "C–C 2.16 Å", "log10_prefactor": 13.5}, {"step": "CCHCHCCHC* → CCHCHC* + CHC*", "times": "2", "rev-vdW-DF2": [-0.03, 1.11, 2.3, 4.3, 5.7], "r²SCAN+rVV10": [-0.11, 1.12, 2.2, 4.2, 5.6], "optB88-vdW": [0.01, 1.16, 1.7, 3.8, 5.3], "RPBE": [-0.05, 1.13, 2.1, 4.1, 5.6], "bonds_at_the_saddle": "C–C 1.89 Å", "log10_prefactor": 14.0}, {"step": "CH3CH2OH(g) → CH3CH2OH*", "times": "5", "rev-vdW-DF2": [-0.83, 0.0, 5.1, 5.0, 5.0], "r²SCAN+rVV10": [-1.02, 0.0, 5.1, 5.0, 5.0], "optB88-vdW": [-0.88, 0.0, 5.1, 5.0, 5.0], "RPBE": [-0.03, 0.0, 1.5, 1.7, 1.8]}, {"step": "CH3CH2OH* → CH3CH2O* + H*", "times": "5", "rev-vdW-DF2": [-0.75, 0.72, 7.4, 8.4, 9.0], "r²SCAN+rVV10": [-0.83, 0.77, 6.9, 7.9, 8.6], "optB88-vdW": [-0.7, 0.77, 6.9, 7.9, 8.6], "RPBE": [-0.54, 0.85, 6.0, 7.1, 8.0], "bonds_at_the_saddle": "O–H 1.43 Å", "log10_prefactor": 14.7}, {"step": "CH3CH2O* → CH3CHO* + H*", "times": "5", "rev-vdW-DF2": [0.01, 0.74, 6.4, 7.6, 8.3], "r²SCAN+rVV10": [-0.02, 0.75, 6.2, 7.4, 8.2], "optB88-vdW": [0.1, 0.82, 5.5, 6.8, 7.7], "RPBE": [0.2, 0.87, 5.0, 6.4, 7.3], "bonds_at_the_saddle": "C–H 1.56 Å", "log10_prefactor": 14.0}, {"step": "CH3CHO* → CH3CHO(g)", "times": "5", "rev-vdW-DF2": [1.22, 1.22, 5.4, 7.5, 9.0], "r²SCAN+rVV10": [1.44, 1.44, 3.1, 5.6, 7.4], "optB88-vdW": [1.21, 1.21, 5.5, 7.6, 9.1], "RPBE": [0.2, 0.2, 13.0, 13.1, 13.1], "log10_prefactor": 18.3}, {"step": "CCHC* → CHC* + C*", "times": "3", "rev-vdW-DF2": [-0.33, 0.91, 4.3, 5.9, 7.1], "r²SCAN+rVV10": [-0.47, 0.86, 4.7, 6.3, 7.4], "optB88-vdW": [-0.3, 0.95, 3.9, 5.6, 6.8], "RPBE": [-0.27, 0.96, 3.7, 5.5, 6.7], "bonds_at_the_saddle": "C–C 1.90 Å", "log10_prefactor": 13.9}, {"step": "CHC* → CH* + C*", "times": "5", "rev-vdW-DF2": [-0.3, 1.04, 2.1, 3.9, 5.3], "r²SCAN+rVV10": [-0.41, 1.07, 1.8, 3.7, 5.1], "optB88-vdW": [-0.32, 1.03, 2.2, 4.0, 5.4], "RPBE": [-0.26, 1.05, 2.0, 3.9, 5.2], "bonds_at_the_saddle": "C–C 2.12 Å", "log10_prefactor": 13.1}, {"step": "CH* → C* + H*", "times": "5", "rev-vdW-DF2": [0.05, 0.84, 5.2, 6.6, 7.6], "r²SCAN+rVV10": [-0.04, 0.82, 5.4, 6.8, 7.8], "optB88-vdW": [0.11, 0.9, 4.6, 6.1, 7.2], "RPBE": [0.12, 0.9, 4.7, 6.2, 7.2], "bonds_at_the_saddle": "C–H 1.62 Å", "log10_prefactor": 14.1}, {"step": "CCHC* + H* → CHCHC*", "times": "15", "rev-vdW-DF2": [-0.09, 0.56, 7.3, 8.3, 9.1], "r²SCAN+rVV10": [-0.06, 0.6, 6.9, 8.0, 8.8], "optB88-vdW": [-0.17, 0.56, 7.3, 8.4, 9.1], "RPBE": [-0.14, 0.56, 7.3, 8.4, 9.1], "bonds_at_the_saddle": "C–H 1.67 Å", "log10_prefactor": 13.3}, {"step": "CHCHC* + C* → CCHCHC*", "times": "15", "rev-vdW-DF2": [-0.28, 1.02, 2.0, 3.9, 5.3], "r²SCAN+rVV10": [-0.14, 1.16, 0.5, 2.7, 4.2], "optB88-vdW": [-0.3, 1.04, 1.8, 3.8, 5.1], "RPBE": [-0.34, 1.01, 2.1, 4.0, 5.4], "bonds_at_the_saddle": "C–C 2.00 Å", "log10_prefactor": 12.9}]}]}, "competing_reactions": {"fastest_steps_of_each_reactant_and_ligand": {"Ru(EtCp)2*": [{"step": "Ru(EtCp)2* → Ru(cyclo[C(CHCH3)CHCHCHCH])(EtCp)* + H*", "values": "as above"}, {"step": "Ru(EtCp)2* → Ru(EtCp)2(g)", "rev-vdW-DF2": [1.45, 1.45, 2.1, 4.8, 6.7], "r²SCAN+rVV10": [1.83, 1.83, -1.9, 1.5, 3.8], "optB88-vdW": [1.45, 1.45, 2.1, 4.8, 6.6], "RPBE": [-0.58, 0.0, 13.0, 13.1, 13.1], "log10_prefactor": 17.6}, {"step": "Ru(EtCp)2* → Ru(EtCp)* + (EtCp)*", "rev-vdW-DF2": [-2.26, 1.25, 0.6, 2.7, 4.2], "r²SCAN+rVV10": [-2.43, 1.25, 0.6, 2.8, 4.3], "optB88-vdW": [-2.22, 1.31, 0.0, 2.2, 3.8], "RPBE": [-1.53, 1.61, -3.2, -0.4, 1.6], "bonds_at_the_saddle": "Ru–C 2.23 Å", "log10_prefactor": 13.7}], "CH3CH2OH*": [{"step": "CH3CH2OH* → CH3CH2OH(g)", "rev-vdW-DF2": [0.83, 0.83, 8.0, 9.4, 10.3], "r²SCAN+rVV10": [1.02, 1.02, 6.0, 7.8, 9.0], "optB88-vdW": [0.88, 0.88, 7.5, 9.0, 10.0], "RPBE": [0.03, 0.03, 13.0, 13.1, 13.1], "log10_prefactor": 16.7}, {"step": "CH3CH2OH* → CH3CH2O* + H*", "values": "as above"}, {"step": "CH3CH2OH* → CH2CH2OH* + H*", "rev-vdW-DF2": [-0.26, 0.59, 7.1, 7.9, 8.5], "r²SCAN+rVV10": [-0.38, 0.56, 7.4, 8.2, 8.7], "optB88-vdW": [-0.11, 0.7, 5.9, 6.9, 7.7], "RPBE": [0.13, 0.87, 4.1, 5.5, 6.4], "bonds_at_the_saddle": "C–H 1.52 Å", "log10_prefactor": 13.1}], "(EtCp)*": [{"step": "(EtCp)* → cyclo[C(CHCH3)CHCHCHCH]* + H*", "rev-vdW-DF2": [-0.63, 0.17, 12.1, 12.3, 12.4], "r²SCAN+rVV10": [-0.68, 0.17, 12.1, 12.2, 12.4], "optB88-vdW": [-0.57, 0.24, 11.4, 11.7, 11.9], "RPBE": [-0.48, 0.24, 11.3, 11.6, 11.8], "bonds_at_the_saddle": "C–H 1.46 Å", "log10_prefactor": 13.7}]}, "the_precursor_alone": {"about": "One dose and purge of the precursor on the clean face at 400 °C, in rev-vdW-DF2's simulation.", "gases_given_off_less_taken_up_per_nm2": {"H2(g)": 7.3, "Ru(EtCp)2(g)": -1.3}, "left_on_each_nm2": {"CCHCHC*": 2.7, "CCHCHC(C)CHC*": 0.63, "CCHC*": 0.59, "CCHCHCCHC*": 0.1}, "one_of_its_routes": "Ru(EtCp)2(g) → Ru(s) + 2 CCHCHC(C)CHC* + 6 H2(g)", "steps": [{"step": "Ru(EtCp)2(g) → Ru(EtCp)2*", "values": "as above"}, {"step": "Ru(EtCp)2* → Ru(cyclo[C(CHCH3)CHCHCHCH])(EtCp)* + H*", "values": "as above"}, {"step": "Ru(cyclo[C(CHCH3)CHCHCHCH])(EtCp)* → Ru(EtCp)* + cyclo[C(CHCH3)CHCHCHCH]*", "values": "as above"}, {"step": "Ru(EtCp)* → Ru(cyclo[C(CHCH3)CHCHCHCH])* + H*", "values": "as above"}, {"step": "Ru(cyclo[C(CHCH3)CHCHCHCH])* → Ru* + cyclo[C(CHCH3)CHCHCHCH]*", "values": "as above"}, {"step": "cyclo[C(CHCH3)CHCHCHCH]* → cyclo[C(CHCH2)CHCHCHCH]* + H*", "times": "2", "values": "as above"}, {"step": "cyclo[C(CHCH2)CHCHCHCH]* → cyclo[C(CHCH)CHCHCHCH]* + H*", "times": "2", "values": "as above"}, {"step": "cyclo[C(CHCH)CHCHCHCH]* → cyclo[C(CHC)CHCHCHCH]* + H*", "times": "2", "values": "as above"}, {"step": "cyclo[C(CHC)CHCHCHCH]* → CHCHCHC(CH)CHC*", "times": "2", "values": "as above"}, {"step": "CHCHCHC(CH)CHC* → CCHCHC(CH)CHC* + H*", "times": "2", "values": "as above"}, {"step": "CCHCHC(CH)CHC* → CCHCHC(C)CHC* + H*", "times": "2", "values": "as above"}, {"step": "2 H* → H2*, with no saddle by assumption", "times": "6", "note": "Many starts of H2* fell apart as they relaxed on the learned potential PET-MAD, so the simulation lets it split and rejoin with no saddle, beside any path that has one. DFT didn't test that.", "reaction_energy_eV": {"rev-vdW-DF2": 0.71, "r²SCAN+rVV10": 0.77, "optB88-vdW": 0.67, "RPBE": 0.66}}, {"step": "H2* → H2(g)", "times": "6", "rev-vdW-DF2": [0.52, 0.52, 9.1, 9.9, 10.5], "r²SCAN+rVV10": [0.69, 0.69, 7.3, 8.5, 9.3], "optB88-vdW": [0.44, 0.44, 9.9, 10.6, 11.1], "RPBE": [0.28, 0.28, 11.6, 12.0, 12.3], "log10_prefactor": 14.5}, {"step": "Ru* → Ru(s)", "values": "as above"}]}, "by_thermodynamics": {"about": "Each reactant's most favourable overall reaction by itself or with the film, whatever its rate, among the calculated solids and this network's gases, by rev-vdW-DF2's free energy at 300 °C.", "Ru(EtCp)2": {"reaction": "Ru(EtCp)2(g) → Ru(s) + 19/2 C(s) + 9/2 CH4(g)", "electronic energy, and free energy at 200, 300 and 400 °C with each gas at 1 bar, in eV": {"rev-vdW-DF2": [-4.77, -7.06, -7.48, -7.89], "r²SCAN+rVV10": [-4.83, -7.13, -7.55, -7.95], "optB88-vdW": [-4.96, -7.26, -7.68, -8.08], "RPBE": [-3.83, -6.12, -6.54, -6.95]}, "agreement": "The functionals agree on the sign at 300 °C, where they differ by up to 1.14 eV, or 16% of its mean size."}, "CH3CH2OH": {"reaction": "CH3CH2OH(g) → 1/2 CO2(g) + 3/2 CH4(g)", "electronic energy, and free energy at 200, 300 and 400 °C with each gas at 1 bar, in eV": {"rev-vdW-DF2": [-0.68, -1.36, -1.48, -1.6], "r²SCAN+rVV10": [-0.68, -1.36, -1.48, -1.6], "optB88-vdW": [-0.71, -1.4, -1.52, -1.63], "RPBE": [-0.92, -1.61, -1.72, -1.84]}, "agreement": "The functionals agree on the sign at 300 °C, where they differ by up to 0.24 eV, or 15% of its mean size."}}, "decomposition_in_the_gas": {"method": "Single points in Gaussian bases in our DFT code, on PBE0-D3(BJ) structures, for the single steps that a search with the learned potential OrbMol-v2 found likeliest. Saddles have transition-state theory's rates, and bonds that break without one a ceiling, from rejoining at every collision. The rates are for 10 Pa of the vapour in 100 Pa of N2, and are forward ones alone, so less is lost where the products rejoin. Surfaces, chains and routes of several steps aren't counted, and can be far faster. Against 5 measured rates of silanes' and aluminium alkyls' eliminations at high pressure, the rates were off by a mean factor of 18.1 in ωB97M-V, 19.8 in PBE0-D3(BJ) and 86.0 in r²SCAN-D4. As free-energy barriers, in ωB97M-V, 8 differences between them of over 0.2 eV (0.68 on average) were 29% off, and 100% had the right sign. So ωB97M-V missed our pass mark (tenfold, with differences under 50% off and 85% right in sign). No transition metal's rate was checked, nor the slowing at low pressure. These rates aren't in the simulation.", "Ru(EtCp)2": {"fastest_at_400_°C": "Ru(EtCp)2 → Ru(cyclo[C(CH2)CHCHCHCH])(EtCp) + CH3", "log10 of a ceiling on the calculated channels' forward rate per second at 200, 300 and 400 °C": {"ωB97M-V": [-18.3, -11.7, -7.0], "PBE0-D3(BJ)": [-16.8, -10.4, -5.9], "r²SCAN-D4": [-13.3, -7.5, -3.5], "ωB97M(2)": [-18.6, -11.9, -7.2], "CCSD(T)": [-17.8, -11.2, -6.6]}}, "CH3CH2OH": {"fastest_at_400_°C": "CH3CH2OH → C2H4 + H2O", "log10 of the calculated channels' forward rate per second at 200, 300 and 400 °C": {"ωB97M-V": [-16.4, -11.2, -7.5], "PBE0-D3(BJ)": [-16.1, -10.9, -7.2], "r²SCAN-D4": [-14.7, -9.7, -6.2], "ωB97M(2)": [-16.9, -11.6, -7.8], "CCSD(T)": [-17.1, -11.8, -7.9]}}}}, "simulated_growth": {"about": "Simulated every 25 °C. Growth is the metal's atoms a nm² in the last cycle, and counts from 0.15. It's unlimited, as in chemical vapour deposition, if it's over 30 or if a dose of the precursor by itself still deposits over a quarter as much after 200 to 1,900 s of it, on the shared steps, which lack any traps or routes that this cycle's add. That deposit may then still be changing, by tenfold or more. What one reactant deposits otherwise is named at about that share, and etching is a net loss of the metal. Such rates assume an endless supply of gas. Self-limited growth needn't be saturated, since the cycle may clear the residues that stop a reactant by itself. A window is where growth is self-limited, the metal's share of the deposit is within 9 at.% of the film's, the precursor doesn't go on depositing with its residues, and no foreign solid is named. One is named only if it's favoured at the end of every dose (in unlimited growth, of the precursor's), among the elements and the incomplete set of compounds, nearly all binary, that were calculated. The face also has to hold over one atom a nm² of each of its foreign elements, even if only in whole ligands, so a solid may be favoured within a window too. Of several, the one that gains most for each of its atoms is named, though another may be more stable. All four functionals put every checked deposition from a halide, a carbonyl or RuO4 too far uphill, by about half of its enthalpy's mean size, so a lack of growth, or etching, may be false even where they agree.", "doubt": "The precursor's carbon has no sink in the model's main runs, so any that stays shuts the face, and limits the growth by assumption. A lack of deposition by the precursor alone, or a window's upper end, is therefore no sign that it's stable. In the other limit, if its carbon can also become graphite with no barrier, which may be too easy, the precursor alone first goes on depositing at 250 °C in rev-vdW-DF2. Only bare C atoms and chains become graphite, so any other fragments can jam the face, and delay that by over 100 K.", "rev-vdW-DF2": {"outcomes": {"50 to 650 °C": "no growth of Ru, with solid C favoured"}, "°C": [100, 150, 200, 250, 300, 350, 400], "Ru in a cycle": [0, 0, 0, 0, 0, 0, 0], "Ru from the precursor alone, with no sink for its carbon": [0, 0, 0, 0, 0, 0, 0], "Ru from the precursor alone, if its residues can form solids, and its carbon graphite, with no barrier": [0, 0, 0, 1.8, 3.1, 43, 700], "C left in broken ligands by its first dose": [18, 18, 18, 18, 18, 18, 18], "at_400_°C_where_the_cycles_give_no_growth": {"left_on_each_nm2": {"CCHCHC(C)CHC*": 1.8, "CCHCHC*": 1.4, "O*": 0.38, "CCHC*": 0.31}}}, "r²SCAN+rVV10": {"outcomes": {"50 to 650 °C": "no growth of Ru, with solid C favoured"}, "°C": [100, 150, 200, 250, 300, 350, 400], "Ru in a cycle": [0, 0, 0, 0, 0, 0, 0], "Ru from the precursor alone, with no sink for its carbon": [0, 0, 0, 0, 0, 0, 0], "Ru from the precursor alone, if its residues can form solids, and its carbon graphite, with no barrier": [0, 0, 0, 1.6, 1.9, 4.8, 87], "C left in broken ligands by its first dose": [20, 19, 19, 19, 18, 18, 18], "at_400_°C_where_the_cycles_give_no_growth": {"left_on_each_nm2": {"CCHCHC*": 1.7, "CCHCHC(C)CHC*": 1.6, "O*": 0.56, "CCHC*": 0.27}}}, "optB88-vdW": {"outcomes": {"50 to 650 °C": "no growth of Ru, with solid C favoured"}, "°C": [100, 150, 200, 250, 300, 350, 400], "Ru in a cycle": [0, 0, 0, 0, 0, 0, 0], "Ru from the precursor alone, with no sink for its carbon": [0, 0, 0, 0, 0, 0, 0], "Ru from the precursor alone, if its residues can form solids, and its carbon graphite, with no barrier": [0, 0, 0, 1.9, 3.5, 43, 640], "C left in broken ligands by its first dose": [18, 18, 18, 18, 17, 17, 15], "at_400_°C_where_the_cycles_give_no_growth": {"left_on_each_nm2": {"CCHCHC*": 1.8, "CCHCHC(C)CHC*": 1.5, "O*": 1.0, "CCHC*": 0.27}, "most_limiting_step": "None was confirmed. Making C2* + O* → CCO* ten times faster both ways raises the growth a few cycles later from 8.6e-06 to 9.9e-05, the most of 4 tried that pile up no residue, but that gain fades. Over the last 20 of 200 more cycles the mean growth is 1.3e-06 with that haste, and 6.3e-07 without. No other step was followed so long."}}, "RPBE": {"outcomes": {"50 to 500 °C": "no growth of Ru", "525 to 650 °C": "no growth of Ru, with solid C favoured"}, "°C": [100, 150, 200, 250, 300, 350, 400], "Ru in a cycle": [0, 0, 0, 0, 0, 0, 0], "Ru from the precursor alone, with no sink for its carbon": [0, 0, 0, 0, 0, 0, 0], "Ru from the precursor alone, if its residues can form solids, and its carbon graphite, with no barrier": [0, 0, 0, 0, 0, 0, 0], "C left in broken ligands by its first dose": [0, 0, 0, 0, 0, 0, 0], "at_400_°C_where_the_cycles_give_no_growth": {"left_on_each_nm2": {"C*": 0.45, "O*": 0.16}}}, "rev-vdW-DF2, if every adsorbate crowds every other": {"50 to 650 °C": "no growth of Ru, with solid C favoured"}}, "one_simulated_cycle": {"about": "Cycle 100 of rev-vdW-DF2's simulation at 400 °C, on each nm². Only the largest amounts are given.", "doses": [{"dose": "Ru(EtCp)2", "gases_given_off_less_taken_up": {"H2(g)": 0.011}, "left_after_its_purge": {"CCHCHC(C)CHC*": 1.8, "CCHCHC*": 1.4, "O*": 0.38, "CCHC*": 0.34, "CCHCHCCHC*": 0.06}}, {"dose": "CH3CH2OH", "gases_given_off_less_taken_up": {"CH3CH2OH(g)": -0.05, "H2(g)": 0.044, "CH3CHO(g)": 0.044}, "left_after_its_purge": {"CCHCHC(C)CHC*": 1.8, "CCHCHC*": 1.4, "O*": 0.38, "CCHC*": 0.31, "CCHCHCCHC*": 0.062}}]}, "simulated_window_up_to_400_°C": {"rev-vdW-DF2": "none", "r²SCAN+rVV10": "none", "optB88-vdW": "none", "RPBE": "none", "agreement": "No functional has one.", "rev-vdW-DF2, if every adsorbate crowds every other": "none"}}